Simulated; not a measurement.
{"formula": "HfAu3", "space_group": "Pmmn", "property": "relaxed structure and ground state", "method": {"name": "B3LYP", "program": "dft", "in_general": "The crystal is relaxed with density functional theory in a plane-wave PAW code, using B3LYP, a hybrid functional that was fitted to molecules, with a fifth of exact exchange, with spin. DFT starts from a learned potential's guess (PET-MAD or PET-OMat) where that lies near the starting structure, and from the starting structure too where the guess goes far. A few collinear magnetic orders are tried wherever a moment survives, and the relaxation keeps the starting symmetry unless such an order lowers it. All this is at 0 K, for perfectly ordered crystals, without zero-point energy, spin–orbit coupling, a Hubbard U or long-range dispersion forces. Here r²SCAN relaxes each crystal first and searches its magnetic orders. B3LYP then relaxes it again on a coarser k-mesh, and its energy is corrected to the usual mesh by the change that r²SCAN shows between the two. In HSE06, where we tested it, that leaves an error of about 2 meV per atom in an insulator, and up to 20 in a metal. Where both functionals give a crystal no moments and a gap of over 0.15 eV, and r²SCAN shows that the coarser mesh displaces its structure, that is corrected in the same way."}, "notes": ["B3LYP began from r²SCAN's result, and ran on a coarser k-mesh. Its energy is corrected to the usual mesh by the change that r²SCAN shows between the two, which in a metal leaves it uncertain by 5 to 20 meV per atom."], "values": {"volume_Å3_per_atom": 18.98, "density_g_per_cm3": 16.83, "formation_energy_eV_per_atom": -0.467, "band_gap_eV": 0.0, "magnetic_order": "none"}, "structure": {"origin_choice": 2, "cell": {"a": 4.938, "b": 6.202, "c": 4.957}, "sites": [["Hf", "2a", 0.25, 0.25, 0.1581], ["Au", "2b", 0.25, 0.75, 0.1505], ["Au", "4e", 0.25, 0.5004, 0.6617]], "relaxed_in": "B3LYP", "starting_structure": "a calculated one from the Materials Project", "before_relaxation": {"space_group": "Pmmn", "origin_choice": 2, "cell": {"a": 4.835, "b": 6.029, "c": 4.912}, "sites": [["Hf", "2a", 0.25, 0.25, 0.1597], ["Au", "2b", 0.25, 0.75, 0.1541], ["Au", "4e", 0.25, 0.5019, 0.6632]]}}, "notes_on_the_results": {"notes": ["Relaxed HfAu₃: space group Pmmn, 8 atoms in the primitive cell, 18.98 Å³ per atom, 16.83 g/cm³", "Neighbours: Hf has 12 Au at 2.90 to 3.10 Å [anticuboctahedron]. Au1 has 8 Au (2 at 2.88, 2 at 2.97 and 4 at 3.06 Å) and 4 Hf (2 at 2.90 and 2 at 3.10 Å) [anticuboctahedron]. Au2 has 8 Au at 2.88 to 3.11 Å and 4 Hf (1 at 2.91, 1 at 2.94 and 2 at 3.05 Å) [anticuboctahedron].", "Formation energy: −0.467 eV per atom, from hcp Hf (space group P6_3/mmc) and fcc Au (space group Fm-3m).", "Magnetism: no moments. No lower state with moments came from a search in r²SCAN.", "r²SCAN had relaxed the crystal to 17.96 Å³ per atom.", "Band gap (B3LYP): none, so it is a metal."]}, "run_times": {"this_calculation": ["r²SCAN single point, 12 runs (8 atoms): from 6 s (100 k-points) to 23 s (200 k-points, spin-polarised, light settings) on 4 vCPUs (AMD EPYC), summing to 2.8 min.", "r²SCAN single point, 4 runs (16 atoms, spin-polarised, light settings): from 13 s (108 k-points) to 17 s (120 k-points) on 16 vCPUs (AMD EPYC), summing to 62 s.", "r²SCAN relaxation (8 atoms, 240 k-points, 5 steps): 11 s on 16 vCPUs (AMD EPYC).", "B3LYP relaxation (8 atoms, 100 k-points, 6 steps): 3.6 min on 16 vCPUs (AMD EPYC).", "Together these used 89 vCPU-minutes."]}}